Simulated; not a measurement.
{"formula": "Ni5AuAl4", "space_group": "P4/mmm", "property": "orbital make-up of the electronic states", "method": {"name": "r²SCAN, with Löwdin's projections of the states", "program": "our DFT code", "known_error": "In our tests on 61 crystals, our DFT code and VASP agreed within 0.05 eV on a centre and 1 point on a share nine times in ten, but another choice of orbitals often changes a share by 10 to 60% of itself, and typically moves a centre by 0.1 eV, or by 0.3 for an early metal's d and 0.7 for a metal's p."}, "notes": ["Our DFT code projects the states on free atoms' orbitals, made orthogonal by Löwdin's method, and our own script averages over energy, so counts and shares are approximate.", "A shell's centre is the mean energy of the middle 80% of its filled states, over all its element's atoms, and its marks are the means around their 10% and 90% points. Its count includes its share of the bonds, so a formally empty shell has one too.", "Energies are from the Fermi level, and states are counted down to −12 eV, or −17 for Al 3p. A shell may have gaps between its marks, so its centre is a mean and needn't be a level. Weight in a distant band can pull a mark far out, and the centre too.", "Densities of states are of both spins, and are converged to about 5%, except beside narrow peaks and in dips. Those at the Fermi level are averaged over about 0.1 eV, so beside a steep edge they take in its tail.", "The rest of the states lies in shells that aren't named, such as most elements' outer s, or in no orbital, as between the atoms. Most metals' empty p shells aren't projected on, so their neighbours' counts and shares take in part of that weight.", "These states are calculated without spin–orbit coupling, which would split Au 5d."], "structure": {"cell": {"a": 2.871, "c": 14.753}, "sites": [["Ni", "1a", 0, 0, 0], ["Ni", "2g", 0, 0, 0.1928], ["Ni", "2g", 0, 0, 0.3811], ["Au", "1d", 0.5, 0.5, 0.5], ["Al", "2h", 0.5, 0.5, 0.0967], ["Al", "2h", 0.5, 0.5, 0.2911]], "relaxed_in": "r²SCAN", "starting_structure": "a calculated one from the Alexandria database"}, "values": {"filled_shells": {"Ni 3d": {"electrons_per_atom": 9.0, "centre_eV": -2.15, "lower_mark_eV": -4.0, "upper_mark_eV": -0.8}, "Au 5d": {"electrons_per_atom": 9.7, "centre_eV": -4.73, "lower_mark_eV": -6.3, "upper_mark_eV": -2.0}, "Al 3p": {"electrons_per_atom": 2.4, "centre_eV": -4.53, "lower_mark_eV": -8.4, "upper_mark_eV": -1.3}}, "states_at_the_fermi_level_per_eV_per_atom": 0.45, "mean_states_per_eV_per_atom_in_ranges_from_the_fermi_level": {"−1.5 to 0 eV": 0.9, "−0.3 to 0 eV": 0.51, "0 to 0.3 eV": 0.4, "0 to 1.5 eV": 0.28}, "shares_at_the_fermi_level_percent": {"Ni 3d": 60, "Al 3p": 23, "Au 5d": 2, "the rest": 15}, "states_at_the_fermi_level_per_eV_per_atom_of_its_element": {"Ni 3d": 0.53, "Au 5d": 0.11, "Al 3p": 0.26}}, "ground_state": {"method": "r²SCAN", "program": "our DFT code", "energy_above_hull_meV_per_atom": 27, "magnetic_order": "none"}, "notes_on_the_results": {"notes": ["Within 1.5 eV of the Fermi level the density of states, per eV and atom and averaged over about 0.1 eV, is highest (1.36) at −1.35 eV. Within 1.5 eV of the Fermi level it is lowest (0.19) at the upper end of that range."]}, "run_times": {"this_property": ["Our DFT code, r²SCAN single point with density of states (10 atoms, 432 k-points, 2,645-point k-mesh for the density of states): 16 s on 16 vCPUs (AMD EPYC)."]}}